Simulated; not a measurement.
{"formula": "Cs2Th(PO4)2", "space_group": "I4_1/amd", "property": "spin–orbit splittings at the band edges", "method": {"name": "r²SCAN with spin–orbit coupling", "program": "dft", "known_error": "In our tests on 11 semiconductors with no atom heavier than tellurium, r²SCAN's split-off energies were typically 5% under the measured ones (in Carrier and Wei, arXiv:cond-mat/0403409), while its gaps are usually too narrow, and its spin splittings have had only one test against measurement (Sakano et al., arXiv:1205.3005)."}, "notes": ["The bands, and so the gap, were made self-consistent with spin–orbit coupling, with no atom moved.", "The crystal has an inversion, which with time reversal keeps every level twofold, so no band's spins are split.", "Coordinates of k are in the reciprocal axes of the conventional cell.", "The remaining notes are on the crystal's structure and ground state.", "The gap in r²SCAN is typically 20 to 30% too narrow, by our tests."], "values": {"r²SCAN_gap_without_the_coupling_eV": 4.48, "r²SCAN_gap_with_the_coupling_eV": 4.47, "valence_top_at": "zone-boundary point k = (0.5, 0, 0.5)", "conduction_bottom_at": "Γ", "valence_spin_splitting_meV": 0, "valence_spin_splitting_coefficient_α_eV_Å": 0, "conduction_spin_splitting_meV": 0, "conduction_spin_splitting_coefficient_α_eV_Å": 0}, "structure": {"origin_choice": 2, "cell": {"a": 7.22, "c": 17.613}, "sites": [["Cs", "8c", 0, 0, 0], ["Th", "4b", 0, 0.25, 0.375], ["P", "8e", 0, 0.25, 0.197], ["O", "16h", 0, 0.0769, 0.6044], ["O", "16h", 0, 0.0818, 0.251]], "relaxed_in": "r²SCAN", "starting_structure": "a guess, made by putting other elements into another crystal's structure, and relaxing or resizing it with learned potentials"}, "ground_state": {"method": "r²SCAN", "program": "dft", "energy_above_hull_meV_per_atom": 0, "magnetic_order": "none"}, "notes_on_the_results": {"notes": ["Without the coupling, neither edge is a threefold level that lies clear of the other bands, so no split-off energy is given."]}, "run_times": {"this_property": ["r²SCAN+SOC single point with band energies (26 atoms, 32 k-points, with a search for the band edges over many further k-points): 21 s on 16 vCPUs (AMD EPYC)."]}}